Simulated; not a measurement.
{"formula": "Na2Li2ZrO4", "space_group": "C2/m", "property": "refractive index and optical absorption", "method": {"name": "r²SCAN by independent particles, moved to HSE06's gap, without excitons, local fields, phonons or spin–orbit coupling", "program": "dft", "known_error": "In our tests on 54 crystals with direct gaps over 1.2 eV, it missed the refractive index measured below the gap by 3% on average, while Abbe numbers were about a quarter too high, and absorption near the edge was often only half the measured."}, "notes": ["The remaining notes are on the crystal's structure and ground state.", "The gap in r²SCAN is typically 20 to 30% too narrow, by our tests."], "values": {"refractive_index_at_long_wavelengths": 1.75, "electronic_permittivity": 3.06, "refractive_index_at_589_nm": 1.78, "refractive_index_at_589_nm_by_polarisation": {"at 25° from a": 1.72, "along b": 1.78, "at 63° from c": 1.84}, "birefringence_at_long_wavelengths": 0.109, "birefringence_at_589_nm": 0.119, "abbe_number": 35, "onset_of_direct_absorption_at_1_per_μm_eV": 5.17, "onset_above_band_gap_eV": 0.12, "onset_of_direct_absorption_at_10_per_μm_eV": 5.65, "direct_absorption_at_589_nm_per_μm": 0, "efficiency_of_an_ideal_solar_cell_0.5_μm_thick_by_direct_absorption_percent": 0.0}, "structure": {"cell": {"a": 10.953, "b": 3.225, "c": 7.765, "beta": 127.8}, "sites": [["Na", "4i", 0.1743, 0, 0.7812], ["Li", "4i", 0.3428, 0, 0.6162], ["Zr", "2a", 0, 0, 0], ["O", "4i", 0.2158, 0, 0.3043], ["O", "4i", 0.4376, 0, 0.1148]], "relaxed_in": "r²SCAN", "starting_structure": "a calculated one from the Alexandria database"}, "ground_state": {"method": "r²SCAN", "program": "dft", "energy_above_hull_meV_per_atom": 30, "magnetic_order": "none"}, "notes_on_the_results": {"notes": ["Every transition is moved up by 1.00 eV, which makes the least direct gap 5.05 eV, as in HSE06. That is also its band gap.", "The transition across r²SCAN's least direct gap, at Γ, is weak: its Kane energy 2|p|²/m is 0.57 eV, as a mean over polarisations. The first transition at that point whose mean Kane energy is 1 eV or more lies 0.12 eV higher.", "Some polarisation reaches 1 per μm at 5.08 eV, and at 5.49 eV all of them do, a spread of 0.40 eV. The first polarisation lies along b and the last at 16° from a, 90° apart.", "Up to 12 eV, the mean ε₂, smoothed by 0.1 eV, has 5 peaks, of which the lowest in energy and the most prominent are 3.5 at 6.7 eV, 4.2 at 7.5 eV, 4.0 at 9.4 eV and 4.3 at 11.6 eV.", "The onsets share the error of HSE06's gap. In our tests on crystals other than halides to which it gave 4 to 6 eV, HSE06 missed 14 measured band gaps by 0.4 eV on average, nearly always too narrow, and 28 edges of absorption by as much, either way."]}, "run_times": {"this_property": ["HSE06 single point with band energies (9 atoms, 60 k-points, bands at 4 k-points): 18 s on 16 vCPUs (Intel Xeon).", "r²SCAN single point with independent-particle optics (9 atoms, 160 k-points, 80-point k-mesh for the optics, 61 bands, k·p interpolation between the k-points): 46 s on 4 vCPUs (Intel Xeon).", "r²SCAN single point with independent-particle optics (9 atoms, 160 k-points, 1 k-point for the optics, 21 empty bands): 17 s on 4 vCPUs (Intel Xeon).", "Together these used 9.0 vCPU-minutes."]}}